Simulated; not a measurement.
{"formula": "NbRh3", "space_group": "Pm-3m", "property": "the elastic constants, and the bulk, shear and Young's moduli, in a hybrid", "method": {"name": "small strains in a hybrid, starting from the crystal as relaxed in r²SCAN0", "program": "dft", "run_in": "r²SCAN0", "as_run": ["The DFT code strained the relaxed crystal in r²SCAN0. Its stresses are corrected for a coarse k-mesh by runs of r²SCAN. r²SCAN has next to no gap there, so that correction is rough. With unscreened exchange a metal's shear constants may be further off."], "in_general": "The crystal is strained slightly along each independent direction, in the hybrid that relaxed it and its own magnetic order. Each cell's atoms are relaxed on a coarse k-mesh, and r²SCAN's change of stress on a fine one corrects for that, except in a magnetic or correlated insulator, or where a strain nearly closes r²SCAN's gap. The moduli are Hill's means at 0 K. The DFT code relaxes the crystal and each strained cell's atoms, and gives the stresses. Our own scripts combine them and fit the constants."}, "caution": "Some of these results are doubtful; see the notes after them.", "structure": {"cell": {"a": 3.834}, "sites": [["Nb", "1a", 0, 0, 0], ["Rh", "3c", 0, 0.5, 0.5]], "relaxed_in": "r²SCAN0", "starting_structure": "a measured one from the Crystallography Open Database"}, "values": {"bulk_modulus_in_GPa": 304, "shear_modulus_in_GPa": 183, "Young's_modulus_in_GPa": 457}, "notes_on_the_results": {"notes": ["The DFT code strained the relaxed crystal in r²SCAN0. Its stresses are corrected for a coarse k-mesh by runs of r²SCAN. r²SCAN has next to no gap there, so that correction is rough. With unscreened exchange a metal's shear constants may be further off.", "Elastic constants in GPa (atoms relaxed under strains of about 2%): C₁₁ = 501, C₁₂ = 205, C₄₄ = 211.", "A polycrystal, by Hill's mean: bulk modulus 304 GPa, shear modulus 183 GPa, Young's modulus 457 GPa, Poisson's ratio 0.25.", "With 686 k-points on the coarse mesh in place of 500, the bulk and shear moduli are 304 and 187 GPa, and single strains' stiffnesses move by up to 6%.", "Held at the hybrid's lattice and not its own, and with its atoms relaxed, r²SCAN gives a bulk modulus of 309 GPa and a shear modulus of 172 GPa."], "on_the_method": {"caveats": ["With 686 k-points on the coarse mesh in place of 500, the bulk and shear moduli are 304 and 187 GPa, and single strains' stiffnesses move by up to 6%."]}}, "run_times": {"this_calculation": ["r²SCAN relaxation in a fixed cell for the elastic constants, 3 runs (4 atoms, 19×19×19 k-mesh, 1 step): 6 to 34 s each on 16 vCPUs, summing to 67 s.", "r²SCAN0 relaxation in a fixed cell for the elastic constants, 2 runs (4 atoms, 500 k-points, 1 step): 79 s to 2.9 min each on 16 vCPUs (Intel Xeon).", "r²SCAN single point for the elastic constants, 4 runs (4 atoms): from 3 s (686 k-points) to 5 s (500 k-points) on 4 vCPUs, summing to 17 s.", "r²SCAN single point for the elastic constants, 2 runs (4 atoms, 19×19×19 k-mesh): 9 to 12 s each on 16 vCPUs (AMD EPYC).", "r²SCAN0 single point for the elastic constants, 2 runs (4 atoms, 686 k-points): 59 to 86 s each on 16 vCPUs (AMD EPYC).", "Together these used 2.2 vCPU-hours."]}}